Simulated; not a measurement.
{"formula": "MnIr5Ga4", "space_group": "P4/mmm", "property": "magnetic moments under pressure", "method": {"name": "r²SCAN, from cells of slightly less and more volume with the shape and atoms relaxed, at 0 K", "program": "dft", "known_error": "In our tests of r²SCAN on three strongly magnetic metals, the net moment's fall with pressure was within 12% of the measured one in two of them, but three times too small in YFe₂, and in 29 crystals whose d ln m/d ln V was 1 or more, another meta-GGA found no magnetic order in half, and typically differed by a factor of two in the rest."}, "notes": ["The values leave out spin–orbit coupling.", "The remaining notes are on the crystal's structure and ground state.", "r²SCAN can give a metal moments that are too large, or that the real one lacks, and can choose the wrong order."], "structure": {"cell": {"a": 3.034, "c": 15.102}, "sites": [["Mn", "1a", 0, 0, 0], ["Ir", "1d", 0.5, 0.5, 0.5], ["Ir", "2h", 0.5, 0.5, 0.1043], ["Ir", "2h", 0.5, 0.5, 0.3017], ["Ga", "2g", 0, 0, 0.1974], ["Ga", "2g", 0, 0, 0.3994]], "relaxed_in": "r²SCAN", "starting_structure": "a calculated one from the Alexandria database"}, "values": {"log_moment_slope_with_log_volume": 0.33, "hydrostatic_bulk_modulus_GPa": 238}, "ground_state": {"method": "r²SCAN", "program": "dft", "energy_above_hull_meV_per_atom": 22, "magnetic_order": "antiferromagnetic"}, "notes_on_the_results": {"notes": ["With 2% less and more volume (steps of 0.02 in ln V), and the shape and atoms relaxed, in the same magnetic order, the pressure changes by +4.99 and −4.51 GPa, which is a bulk modulus of 238 GPa. Each 1% of volume changes a by 0.32% and c by 0.36%.", "The integral of the spin density's size, which is 0.49 μB per atom, changes by −0.64% when squeezed and by +0.66% when stretched, so d ln m/d ln V is 0.33."]}, "run_times": {"this_property": ["r²SCAN relaxation in a fixed cell, 5 runs (20 atoms, 324 k-points, spin-polarised): from 41 s (3 steps) to 1.7 min (4 steps) on 16 vCPUs, summing to 5.5 min."]}}